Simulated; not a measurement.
{"formula": "KMgInBr6", "space_group": "P-31c", "property": "spin–orbit splittings at the band edges", "method": {"name": "r²SCAN with spin–orbit coupling", "program": "dft", "known_error": "In our tests on 11 semiconductors with no atom heavier than tellurium, r²SCAN's split-off energies were typically 5% under the measured ones (in Carrier and Wei, arXiv:cond-mat/0403409), while its gaps are usually too narrow, and its spin splittings have had only one test against measurement (Sakano et al., arXiv:1205.3005)."}, "notes": ["The bands, and so the gap, were made self-consistent with spin–orbit coupling, with no atom moved.", "The crystal has an inversion, which with time reversal keeps every level twofold, so no band's spins are split.", "The remaining notes are on the crystal's structure and ground state.", "The gap of a halide in r²SCAN+rVV10 is typically 25 to 35% too narrow, by our tests."], "structure": {"cell": {"a": 6.906, "c": 14.037}, "sites": [["K", "2b", 0, 0, 0], ["Mg", "2c", "1/3", "2/3", 0.25], ["In", "2d", "2/3", "1/3", 0.25], ["Br", "12i", 0.0018, 0.3698, 0.1399]], "relaxed_in": "r²SCAN+rVV10", "starting_structure": "a calculated one from the Alexandria database"}, "values": {"r²SCAN_gap_without_the_coupling_eV": 3.45, "r²SCAN_gap_with_the_coupling_eV": 3.33, "valence_top_at": "Γ", "conduction_bottom_at": "Γ", "valence_spin_splitting_meV": 0, "valence_spin_splitting_coefficient_α_eV_Å": 0, "conduction_spin_splitting_meV": 0, "conduction_spin_splitting_coefficient_α_eV_Å": 0}, "ground_state": {"method": "r²SCAN+rVV10", "program": "dft", "energy_above_hull_meV_per_atom": 15, "magnetic_order": "none"}, "notes_on_the_results": {"notes": ["Without the coupling, neither edge is a threefold level that lies clear of the other bands, so no split-off energy is given."]}, "run_times": {"this_property": ["r²SCAN single point, 2 runs (18 atoms): 23 s (32 k-points) and 42 s (75 k-points) on 4 vCPUs (Intel Xeon).", "r²SCAN single point with band energies (18 atoms, 32 k-points, bands at 29 k-points): 10 s on 16 vCPUs (Intel Xeon).", "r²SCAN single point with band energies (18 atoms, 32 k-points, bands at 9 k-points): 33 s on 4 vCPUs (Intel Xeon).", "r²SCAN+SOC single point with band energies (18 atoms, 32 k-points, with a search for the band edges over many further k-points): 15 s on 16 vCPUs (Intel Xeon).", "Together these used 13 vCPU-minutes."]}}